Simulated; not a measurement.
{"material": "rutile TiO₂ with 1 Ga for Ti and 1 Cl for O in 16 formula units, in the lowest arrangement found, stress-free", "wanted": "its energy against competing phases", "series": ["rutile TiO₂ with 1 M for Ti and 1 Cl for O in 16 formula units, in the lowest arrangement found, stress-free: M changes", "rutile TiO₂ with 1 Ga for Ti in 16 formula units, made neutral, in the lowest arrangement found, stress-free: what makes it neutral changes", "rutile TiO₂ with n times 1 Ga for Ti and 1 Cl for O, in the lowest arrangement found, stress-free: the share changes"], "method": "Plane-wave PAW DFT in VASP 6.6.1 (a patched build, r10), at 0 K and without spin, in a neutral periodic cell, Ti₁₅GaO₃₁Cl. It has a cutoff of 600 eV, mostly the GW potentials, a correction for Pulay stress, and 8 k-points, moved a quarter of a step off Γ. The learned potential PET-MAD relaxed all 8 distinct arrangements of the added and missing atoms. It then searched for distortions from 178 shaken starts, and PBEsol relaxed its lowest 6 minima and went on from the lowest. The arrangements had two searches, of which the second and longer favoured symmetric ones, and replaced the first only if PBEsol put it 3 meV per formula unit lower. Each functional relaxed the atoms and the lattice itself, and went on downhill wherever a vibration at Γ was unstable, alone or with a strain, whose stiffness was taken from the learned potential. So only distortions with this cell's period were tried. Each other phase has its own search and relaxations, in a cell and on a k-mesh of its own. The α-PbO₂-type cell had no test of its vibrations in DFT. HSE06's energies are for the r²SCAN+rVV10 structures, as PBEsol's on a fine k-mesh plus the hybrid's change from it on a coarse one.", "definitions": "A formula unit is that of the undoped host, TiO₂, with its share of any added or missing atoms. Energies have no zero-point or thermal part, and no surfaces. A cell's framework is the bonds of the cations on Ti's sites, up to 1.3 times each one's mean length. The cell counts as its phase while it keeps most of the ideal framework's bonds, gains few others, and keeps roughly its shape, so it may be tilted, distorted, or rebuilt around a dopant. Coordinations are Hoppe's effective ones.", "known_errors": ["Against measurements, where the first method is judged by marks that were set beforehand.", "The enthalpy from undoped rutile to anatase, brookite and α-PbO₂-type TiO₂, in r²SCAN+rVV10, PBEsol, the LDA and HSE06: 3 changes are off by 169%, 287%, 240% and 305% of their mean size (mark 50%); the sign is right in 0, 0, 0 and 0 of 3 (mark 100%). That misses.", "Every method here puts undoped anatase, brookite and α-PbO₂-type TiO₂ below rutile, though all three are measured to lie above it.", "In four cases, finer k-meshes moved these energies by up to 1.5 meV per formula unit (6% of that difference), and HSE06's by up to 4 meV (1% of that one).", "A doped cell is one arrangement, and not an average over them. So the arrangement, and the cell's shape, can decide the sign of a change, and of a trend with the share.", "The learned potential slightly favours polar forms. Of the first 135 cells that were searched again from another seed, two ended lower, by 1 and 4 meV per formula unit. "], "the anatase phase's energy over the rutile one's, in meV per formula unit": {"r²SCAN+rVV10": 28.5, "PBEsol": -27.0, "LDA": -1.3, "HSE06": -54.5, "methods_agree_on_the_sign": "no"}, "the α-PbO₂-type phase's energy over the rutile one's, in meV per formula unit": {"r²SCAN+rVV10": -5.7, "PBEsol": -1.0, "LDA": -10.6, "HSE06": 17.0, "methods_agree_on_the_sign": "no"}, "changes": {"from": "rutile TiO₂, stress-free", "the anatase phase's energy over the rutile one's, in meV per formula unit": {"r²SCAN+rVV10": 32.8, "PBEsol": 35.8, "LDA": 33.3, "HSE06": 36.8, "methods_agree_on_the_sign": "yes"}, "the α-PbO₂-type phase's energy over the rutile one's, in meV per formula unit": {"r²SCAN+rVV10": 20.9, "PBEsol": 21.4, "LDA": 17.9, "HSE06": 23.2, "methods_agree_on_the_sign": "yes"}}, "each_phase_in_r²SCAN+rVV10": {"rutile": {"space_group": "Cm", "a_b_c_A": [4.633, 4.633, 2.963], "volume_per_formula_unit_A3": 31.78, "mean_bond_A_and_coordination": {"Ti": [1.944, 5.5], "Ga": [1.965, 6.0]}, "framework's_bonds": {"ideal": 96, "lost": 0, "new": 0}, "largest_shift_from_an_ideal_site_A": 0.42, "HSE06_gap_eV": 3.52}, "anatase": {"space_group": "P1", "a_b_c_A": [3.759, 3.81, 9.687], "volume_per_formula_unit_A3": 34.69, "mean_bond_A_and_coordination": {"Ti": [1.944, 5.8], "Ga": [1.896, 4.3]}, "framework's_bonds": {"ideal": 96, "lost": 2, "new": 0}, "largest_shift_from_an_ideal_site_A": 0.6, "HSE06_gap_eV": 3.71}, "α-PbO₂-type": {"space_group": "P1", "a_b_c_A": [4.568, 5.541, 4.914], "volume_per_formula_unit_A3": 31.09, "mean_bond_A_and_coordination": {"Ti": [1.937, 5.3], "Ga": [1.967, 5.5]}, "framework's_bonds": {"ideal": 96, "lost": 0, "new": 0}, "largest_shift_from_an_ideal_site_A": 0.36, "HSE06_gap_eV": 4.13}}, "run_times": ["a search with the learned potential PET-MAD, 3 runs (48 atoms): 173 to 377 s each on 16 vCPUs (AMD EPYC).", "a search with the learned potential PET-MAD, 3 runs (48 atoms): 263 to 500 s each on 32 vCPUs (AMD EPYC, Intel Xeon).", "PBEsol relaxation in VASP, 14 runs (48 atoms): 180 to 1,322 s each on 32 vCPUs (AMD EPYC, Intel Xeon).", "PBEsol forces on displaced atoms in VASP, 25 runs (48 atoms): 1,090 to 2,882 s each on 32 vCPUs (AMD EPYC, Intel Xeon).", "r²SCAN+rVV10 relaxation in VASP, 4 runs (48 atoms): 521 to 2,220 s each on 32 vCPUs (AMD EPYC, Intel Xeon).", "PBEsol permittivity and Born charges by perturbation theory in VASP, 3 runs (48 atoms): 1,672 to 3,644 s each on 32 vCPUs (AMD EPYC).", "r²SCAN+rVV10 forces on displaced atoms in VASP, 12 runs (48 atoms): 1,066 to 2,513 s each on 32 vCPUs (AMD EPYC, Intel Xeon).", "r²SCAN+rVV10 forces on a crystal that slides across the grid in VASP, 3 runs (48 atoms): 985 to 2,663 s each on 16 vCPUs (AMD EPYC, Intel Xeon).", "r²SCAN+rVV10 relaxation under constant forces in VASP, 5 runs (48 atoms): 1,585 to 3,367 s each on 32 vCPUs (AMD EPYC).", "r²SCAN+rVV10 levels on a fine mesh in VASP (48 atoms): 1,511 s on 32 vCPUs (AMD EPYC).", "PBEsol relaxation under constant forces in VASP, 2 runs (48 atoms): 1,215 to 1,297 s each on 32 vCPUs (AMD EPYC).", "PBEsol levels on a fine mesh in VASP, 4 runs (48 atoms): 586 to 1,241 s each on 32 vCPUs (Intel Xeon).", "LDA relaxation in VASP, 3 runs (48 atoms): 223 to 973 s each on 32 vCPUs (AMD EPYC, Intel Xeon).", "LDA forces on displaced atoms in VASP, 10 runs (48 atoms): 173 to 2,956 s each on 32 vCPUs (AMD EPYC, Intel Xeon).", "LDA permittivity and Born charges by perturbation theory in VASP (48 atoms): 2,937 s on 32 vCPUs (Intel Xeon).", "LDA relaxation under constant forces in VASP, 4 runs (48 atoms): 402 to 1,318 s each on 32 vCPUs (AMD EPYC, Intel Xeon).", "LDA levels on a fine mesh in VASP (48 atoms): 770 s on 32 vCPUs (AMD EPYC).", "HSE06 single point in VASP, 3 runs (48 atoms): 1,517 to 2,199 s each on 32 vCPUs (AMD EPYC, Intel Xeon).", "dielectric-dependent hybrid single point in VASP (48 atoms): 1,331 s on 32 vCPUs (AMD EPYC)."]}